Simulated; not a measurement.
{"formula": "Al2O3", "space_group": "Pna2_1", "property": "Seebeck coefficient against doping and temperature", "of": {"carriers": "holes"}, "method": {"name": "Boltzmann equation at a constant relaxation time, on HSE06's bands with spin–orbit coupling, as our own script fitted them to its levels and r²SCAN's", "program": "The DFT code and BoltzTraP2 26.3.1", "known_error": "In our only tests with gaps over 1 eV in r²SCAN, on three oxides and TiCoSb, whose gaps reach 2.2 eV, it fell short of all 14 measured coefficients, typically by a third. Our checks add no k-points between the lines that a note describes, so a value can occasionally be off by several times what they show, above all where many bands cross near an edge, as in a supercell."}, "notes": ["Each mass is that of one parabolic band with as many holes and the same conductivity or Seebeck coefficient.", "The values without an axis are for grains of all orientations side by side.", "While one sign of carrier conducts, the coefficient depends on how the relaxation time changes with energy, and not on its length. The second set of values has scattering in proportion to the density of states, which in doped crystals missed measurements by more, nearly always falling short, and sometimes had the wrong sign.", "Doping only moves the Fermi level in the static crystal's bands, which is crude at 10²¹ per cm³. Phonon drag and polarons are left out, and whether the crystal can be so doped or so heated isn't calculated.", "The remaining notes are on the crystal's structure and ground state.", "A real form can lie above another if it is made at high pressure or temperature. DFT can also misrank two forms, as r²SCAN puts rutile above anatase, and hcp Co above bcc.", "The gap in r²SCAN is typically 20 to 30% too narrow, by our tests."], "caution": "Some of these results are doubtful; see the notes after them.", "values": {"net_doping_per_cm3": [1e+18, 1e+19, 1e+20, 1e+21], "seebeck_coefficient_microvolt_per_K": {"300 K": [790, 592, 394, 199], "600 K": [837, 639, 440, 241], "900 K": [862, 664, 465, 266]}, "seebeck_coefficient_with_scattering_by_density_of_states_microvolt_per_K": {"300 K": [729, 531, 336, 162], "600 K": [818, 620, 422, 228], "900 K": [864, 666, 468, 272]}, "seebeck_coefficient_by_axis_microvolt_per_K": {"a": {"300 K": [807, 609, 411, 216], "600 K": [838, 639, 440, 239], "900 K": [850, 651, 452, 251]}, "b": {"300 K": [788, 590, 395, 219], "600 K": [873, 675, 477, 280], "900 K": [892, 694, 495, 296]}, "c": {"300 K": [782, 583, 385, 184], "600 K": [820, 621, 423, 222], "900 K": [852, 654, 455, 256]}}, "conductivity_over_relaxation_time_1e18_per_ohm_m_s": {"300 K": [0.0038, 0.038, 0.38, 3.7], "600 K": [0.0029, 0.029, 0.28, 2.7], "900 K": [0.0022, 0.022, 0.22, 2.1]}, "conductivity_over_relaxation_time_by_axis_1e18_per_ohm_m_s": {"a": {"300 K": [0.0032, 0.032, 0.32, 3.2], "600 K": [0.0026, 0.026, 0.26, 2.5], "900 K": [0.002, 0.02, 0.2, 1.9]}, "b": {"300 K": [0.0021, 0.021, 0.21, 1.9], "600 K": [0.0019, 0.019, 0.19, 1.9], "900 K": [0.0018, 0.018, 0.18, 1.7]}, "c": {"300 K": [0.0061, 0.061, 0.61, 5.8], "600 K": [0.004, 0.04, 0.4, 3.8], "900 K": [0.0029, 0.029, 0.29, 2.8]}}, "fermi_level_below_the_valence_band_top_eV": {"300 K": [-0.17, -0.11, -0.05, 0.02], "600 K": [-0.4, -0.28, -0.16, -0.04], "900 K": [-0.65, -0.47, -0.29, -0.1]}, "conductivity_mass_in_electron_masses": {"300 K": [7.4, 7.4, 7.4, 7.7], "600 K": [9.9, 9.9, 9.9, 10], "900 K": [13, 13, 13, 13]}, "seebeck_mass_in_electron_masses": {"300 K": [9.9, 9.9, 9.9, 9.5], "600 K": [7.2, 7.2, 7.1, 6.8], "900 K": [5.8, 5.8, 5.8, 5.5]}, "highest_power_factor_over_relaxation_time_1e10_W_per_m_K2_s": {"300 K": 15, "600 K": 16, "900 K": 15}, "doping_at_that_power_factor_per_cm3": {"300 K": 1e+21, "600 K": 1e+21, "900 K": 1e+21}, "seebeck_coefficient_at_that_power_factor_microvolt_per_K": {"300 K": 199, "600 K": 241, "900 K": 266}, "gap_of_these_bands_eV": 7.0}, "structure": {"cell": {"a": 4.837, "b": 8.312, "c": 8.937}, "sites": [["Al", "4a", 0.1732, 0.0305, 0], ["Al", "4a", 0.1837, 0.66, 0.0098], ["Al", "4a", 0.1861, 0.346, 0.7881], ["Al", "4a", 0.177, 0.3476, 0.2007], ["O", "4a", 0.0204, 0.8243, 0.1288], ["O", "4a", 0.0216, 0.4881, 0.6353], ["O", "4a", 0.0186, 0.1685, 0.1411], ["O", "4a", 0.1567, 0.6686, 0.3742], ["O", "4a", 0.157, 0.999, 0.4054], ["O", "4a", 0.1567, 0.3388, 0.3997]], "relaxed_in": "r²SCAN", "starting_structure": "a measured one from the Crystallography Open Database"}, "ground_state": {"method": "r²SCAN", "program": "dft", "energy_above_hull_meV_per_atom": 25, "magnetic_order": "none"}, "notes_on_the_results": {"notes": ["The holes are so heavy that they may hop rather than move in bands, which the calculation assumes.", "The bands are r²SCAN's, corrected by a fit to HSE06's own levels at 38 k-points. Near the edges the fit misses a point that is left out of it by about 3 meV, on average.", "The bands have a gap of 7.00 eV, against a gap of 5.99 eV in r²SCAN with spin–orbit coupling.", "Within 0.3 eV of their top, the valence bands have maxima at Γ (one valley), at Γ (one valley, shared by 2 bands, 0.03 eV lower), at the zone-boundary point k = (0, 0, 0.5) (one valley, 0.09 eV lower) and at the zone-boundary point k = (0.5, 0, 0) (one valley, 0.22 eV lower). Here k is in the reciprocal axes of the conventional cell. Valleys with a barrier of under 15 meV between them count as one. Where two bands cross, the interpolation can make the crossing look like a valley.", "The sums count the calculated bands' states within 1.2 eV of the band edges, with BoltzTraP2's limit on the Fermi function's argument (fd._FD_XMAX) set to 60. For the second set, our script finds the mean squared velocity at each energy in bins of 0.005 meV, on up to eight randomly shifted k-meshes.", "BoltzTraP2 interpolated the bands from 281 k-points that symmetry leaves distinct, and misses further points near the edges by about 1 meV. The crystal's lattice planes lie up to 8.9 Å apart, so each k-point near a band edge was put on a line of 12 across the zone, at right angles to those planes. As a check, the sums were repeated with lines of half as many, and with a Fourier series that is smoother from one line to the next, each time with other random shifts. That changes the given tables of Seebeck coefficients and conductivities by 3% or less, with a coefficient's size taken as at least 86 μV/K and at most 500.", "The highest power factor is sought among the dopings of 10¹⁷ to 10²¹ per cm³ that give the coefficient the carriers' own sign, and leave the Fermi level within 0.5 eV of the gap. At 300, 600 and 900 K it is still rising at one of those limits.", "The remaining notes are on the crystal's structure and ground state.", "The crystal lies 25 meV per atom above another structure of this formula, a measured one (COD 2300448) in space group R-3c."]}, "run_times": {"this_property": ["r²SCAN+SOC single point with band energies, 8 runs (40 atoms, 24 k-points): from 30 s (bands at 8 k-points) to 5.3 min (bands at 66 k-points) on 16 vCPUs, summing to 14 min.", "Gaussian-process model of a hybrid's correction to the bands, 3 runs: 1 to 2 s each on 4 vCPUs (AMD EPYC), summing to 4 s.", "HSE06+SOC single point with band energies, 4 runs (40 atoms, 12 k-points, light settings): from 2.6 min (bands at 6 k-points) to 3.9 min (bands at 9 k-points) on 32 vCPUs (AMD EPYC), summing to 12 min.", "BoltzTraP2, band interpolation and Boltzmann transport, 3 runs (40 atoms, 32 bands): from 30 s to 37 s (both of those: 281 irreducible k-points) on 4 vCPUs (AMD EPYC), summing to 1.7 min.", "BoltzTraP2, band interpolation and search for valleys (40 atoms, 32 bands, 89 irreducible k-points): 3 s on 4 vCPUs (AMD EPYC).", "Together these used 11 vCPU-hours."]}}